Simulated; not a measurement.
{"formula": "Y3ScZn2", "space_group": "P4/mmm", "property": "plasma frequency and Fermi velocity", "method": {"name": "r²SCAN", "program": "The DFT code and BoltzTraP2 26.3.1", "known_error": "In our tests on 28 metals, its plasma frequencies missed the measured ones by 13% in the median and were mostly too high, most of all in the magnets Fe and FeSn, at 1.7 and 2.6 times the measured."}, "notes": ["BoltzTraP2 interpolated the bands from 140 irreducible k-points. The sums over the Fermi surface are at 300 K, without spin–orbit coupling. The plasma frequency is Drude's, unscreened. All electrons are taken to have one mean free path λ, which isn't calculated. Correlations that make electrons heavier are left out.", "These are the figures of the magnetic order that is given, and can change much with that order.", "The remaining notes are on the crystal's structure and ground state.", "r²SCAN can give a metal moments that are too large, or that the real one lacks, and can choose the wrong order."], "values": {"plasma_frequency_eV": 3.12, "rms_fermi_velocity_1e5_m_per_s": 3.37, "resistivity_times_mean_free_path_1e-16_ohm_m2": 19.1, "lowest_plasma_frequency_eV": 2.26, "highest_plasma_frequency_eV": 3.47, "resistivity_times_mean_free_path_along_best_axis_1e-16_ohm_m2": 16.1, "resistivity_times_mean_free_path_along_worst_axis_1e-16_ohm_m2": 30.2, "spin_polarisation_of_current_percent": -3}, "structure": {"cell": {"a": 3.553, "c": 11.898}, "sites": [["Y", "1a", 0, 0, 0], ["Y", "2g", 0, 0, 0.2998], ["Sc", "1d", 0.5, 0.5, 0.5], ["Zn", "2h", 0.5, 0.5, 0.1507]], "relaxed_in": "r²SCAN", "starting_structure": "a calculated one from the Alexandria database"}, "ground_state": {"method": "r²SCAN", "program": "dft", "energy_above_hull_meV_per_atom": 46, "magnetic_order": "ferromagnetic"}, "notes_on_the_results": {"notes": ["The plasma frequency is 3.47 eV in the ab plane and 2.26 along c, with a root mean square of 3.12.", "The resistivity times λ is 16.1 × 10⁻¹⁶ Ω m² in the ab plane and 30.2 along c, with a harmonic mean of 19.1.", "The mean plasma frequency is 2.17 eV for the majority spin and 2.24 eV for the minority spin, which add in squares. In these sums the two spins have 0.58 and 0.24 states per eV and atom, with root-mean-square velocities of 2.78 and 4.47 × 10⁵ m/s. With one relaxation time, the current's spin polarisation is 3%, in favour of the minority spin."]}, "run_times": {"this_property": ["r²SCAN single point with band energies, 3 runs (6 atoms, 784 k-points, spin-polarised): from 13 s (bands at 140 k-points) to 24 s (bands at 320 k-points) on 16 vCPUs (AMD EPYC), summing to 55 s.", "BoltzTraP2, band interpolation and Boltzmann transport, 2 runs (6 atoms): 5 s (12 bands, 60 irreducible k-points) and 5 s (11 bands, 140 irreducible k-points) on 4 vCPUs (AMD EPYC).", "Together these used 15 vCPU-minutes."]}}